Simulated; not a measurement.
{"formula": "Cs2WBr2F4", "space_group": "I4/mmm", "property": "band gap", "method": {"name": "HSE06, without phonons or spin–orbit coupling", "program": "dft", "known_error": "In our one test on a magnet of a 4d or 5d metal HSE06's gap was about 2 eV wider than the measured one, and in 44 magnetic insulators of 3d metals it missed by 0.7 eV on average."}, "notes": ["Whether the gap is direct is judged in the zone of the magnetic cell, which is twice as large as the crystal's primitive cell and folds its bands.", "Spin–orbit coupling, which is left out, may change this gap.", "An atomic sphere holds only a third to three quarters of a 4d or 5d ion's spin.", "The remaining notes are on the crystal's structure and ground state.", "The magnetic orders were compared without spin–orbit coupling, which is strong on W, and can change which is lowest.", "r²SCAN+U+rVV10 can choose the wrong magnetic order, or give one to a crystal that really has none."], "caution": "The crystal's structure or ground state is in some doubt; see the notes after the results.", "structure": {"cell": {"a": 7.135, "c": 8.743}, "sites": [["Cs", "4d", 0, 0.5, 0.25], ["W", "2a", 0, 0, 0], ["Br", "4e", 0, 0, 0.2956], ["F", "8h", 0.1935, 0.1935, 0]], "relaxed_in": "r²SCAN+U+rVV10 (U = 3 eV on W)", "starting_structure": "a calculated one from the Alexandria database"}, "values": {"band_gap_eV": 2.47, "gap_type": "direct", "least_direct_gap_eV": 2.47, "band_gap_with_spin_orbit_eV": null, "sizes_of_the_largest_moments_within_atomic_spheres_μB": {"W": 0.88}}, "ground_state": {"method": "r²SCAN+U+rVV10", "program": "dft", "energy_above_hull_meV_per_atom": 0, "band_gap_eV": 2.64, "band_gap_with_spin_orbit_eV": 2.47, "magnetic_order": "antiferromagnetic"}, "notes_on_the_results": {"notes": ["HSE06 with spin–orbit coupling isn't set up here for magnets. The change that the coupling makes in r²SCAN+U+rVV10 would leave a gap of 2.30 eV, but what it does to this partly filled shell there needn't hold in HSE06.", "The remaining notes are on the crystal's structure and ground state.", "The gap in r²SCAN+U+rVV10 may be too narrow, but a U on Mo or W can also open a gap in a crystal that is really a metal."]}, "run_times": {"this_property": ["HSE06 single point with band energies (18 atoms, 3×3×3 k-mesh, bands at 6 k-points, spin-polarised): 91 s on 16 vCPUs (Intel Xeon).", "HSE06 single point with band energies (18 atoms, 3×3×3 k-mesh, bands at 6 k-points, spin-polarised): 39 s on 32 vCPUs (Intel Xeon).", "PBEsol+U single point, 2 runs (18 atoms, 8 k-points, spin-polarised): 9 to 12 s each on 4 vCPUs (Intel Xeon).", "PBEsol+U search for the lowest filling of the orbitals (18 atoms, 8 k-points, spin-polarised, light settings): 53 s on 4 vCPUs (Intel Xeon).", "Together these used 50 vCPU-minutes."]}}